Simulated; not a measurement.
{"formula": "SrAlTcO5", "space_group": "C2/c", "property": "Bader charges", "method": {"name": "r²SCAN, with Bader's analysis of the density", "program": "our DFT code", "known_error": "In our tests on over 100 crystals, our DFT code's and VASP's mean charges of an element differed by 0.01 e in the median, and by about 0.3 e at most, in perchlorates, where our DFT code's match a calculation with all the electrons."}, "notes": ["Sites are numbered by element in the order of the structure's list, and are given only where an element's atoms differ by 0.05 e or more.", "A Bader charge is not an oxidation state: in a salt it's usually smaller, and in an alloy it also counts how the atoms share the space.", "Our own script averages the atoms' charges, and gives any maximum of the density on a bond between two like atoms of a non-metal or metalloid to those atoms.", "The remaining notes are on the crystal's structure and ground state.", "r²SCAN can choose the wrong magnetic order, or give one to a crystal that really has none."], "caution": "The crystal's structure or ground state is in some doubt; see the notes after the results.", "structure": {"cell": {"a": 6.821, "b": 9.091, "c": 7.267, "beta": 114.56}, "sites": [["Sr", "4e", 0, 0.3316, 0.25], ["Al", "4e", 0, 0.6894, 0.25], ["Tc", "4a", 0, 0, 0], ["O", "4e", 0, 0.0505, 0.25], ["O", "8f", 0.0954, 0.2039, 0.6015], ["O", "8f", 0.1996, 0.4343, 0.9063]], "relaxed_in": "r²SCAN", "starting_structure": "a calculated one from the Alexandria database"}, "values": {"mean_charges_e": {"Sr": 1.65, "Al": 2.56, "Tc": 2.42, "O": -1.33}, "charges_of_unlike_sites_e": {"O1": -1.02, "O2": -1.42, "O3": -1.39}, "mean_basin_volumes_Å3": {"Sr": 16.5, "Al": 3.6, "Tc": 9.5, "O": 14.6}}, "ground_state": {"method": "r²SCAN", "program": "our DFT code", "energy_above_hull_meV_per_atom": 60, "magnetic_order": "antiferromagnetic"}, "notes_on_the_results": {"notes": ["The remaining notes are on the crystal's structure and ground state.", "Without a U, the gap in r²SCAN of a compound with moments on an open d shell can be several times too narrow."]}, "run_times": {"this_property": ["Our DFT code, r²SCAN single point with Bader charges (32 atoms, 96 k-points, spin-polarised): 44 s on 16 vCPUs (Intel Xeon)."]}}